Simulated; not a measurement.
{"material": "A free film of polar orthorhombic (Pca2₁) Hf0.5Zr0.5O2 with (111) faces, 5 layers of cations thick, at +1.5% biaxial strain, with 1 × (OH⁻ added on the polarisation's positive face and H⁺ added on its negative one) in the cell", "series": ["A free film of polar orthorhombic (Pca2₁) Hf0.5Zr0.5O2 with (111) faces, 5 layers of cations thick, with 1 × (OH⁻ added on the polarisation's positive face and H⁺ added on its negative one) in the cell. What changes is the strain.", "A free film of polar orthorhombic (Pca2₁) Hf0.5Zr0.5O2 with (111) faces, 5 layers of cations thick, at +1.5% biaxial strain. What changes is what cancels the polarisation's bound charge.", "A free film of a compound in the phase polar orthorhombic (Pca2₁) with (111) faces, 5 layers of cations thick, at +1.5% biaxial strain, with 1 × (OH⁻ added on the polarisation's positive face and H⁺ added on its negative one) in the cell. What changes is the compound."], "method": "Plane-wave PAW DFT in VASP 6.6.1, with static nuclei and a 600 eV cutoff, on a neutral periodic film of Zr10Hf10O41H2 with 14 Å of vacuum and a dipole correction. It was cut from the crystal's r²SCAN+rVV10 structure (indexed on a cell of 5.248, 5.039 and 5.061 Å at 90.0°, 90.2° and 90.0°), with a face of 7.249 × 7.384 Å at 60.9°. Hf and Zr fill alternate planes, which cross the film. Energies are on a 1×2 k-mesh that is shifted off Γ. Levels are on a 2×2 one with Γ, which can miss a band's edge, and so are HSE06's energies, as differences from r²SCAN+rVV10's. One-shot HSE06 is HSE06's energy and levels on r²SCAN+rVV10's orbitals, without self-consistency. There is no vibrational energy, substrate or electrode. The learned potential PET-MAD, with an electrostatic term of ours, relaxed 792 arrangements of a face on 1 cut of the crystal, with the inside held, and then 48 whole films. It also relaxed 1 start made from the forms that like films take at another thickness or strain, in a smaller cell or in a like compound, or from its own with Hf and Zr exchanged. With steps from PET-MAD, r²SCAN+rVV10 relaxed 4 structures, and this is the lowest that keeps the phase. The others ended +0.00, +0.03 and +0.06 eV from it. No larger cell was searched, and no other phase unless this film or a like one fell into it. Every atom was free, with no symmetry. The other functionals' values are single points on that structure and on its crystal's. By our own marks, a film keeps its phase if at most a twentieth of its middle layers' bonds break, as few are new, and as vectors they lie within 0.35 Å of the crystal's on average. A bond that moves by over 1.2 Å counts as broken.", "known_errors": ["We have no measured energy for this sort of ending.", "The crystals' ionisation energies in HSE06, one-shot or self-consistent, against 9 from photoemission on oxides and GaN: 7% off on average (our mark is 10%), and 3 are too large in size; the changes between them are 71% off (mark 50%), and 24 of 27 go the right way. This missed our marks.", "A search with twice the effort, from another seed, found a lower form, by over 0.02 J/m², in 3 of 34 films with an ending or moved ions that keep their phase. The largest gain was 0.09 J/m², or 8% of their mean surface energy.", "The records give the forms so found, but a film with no such start may have missed as much.", "With hydrogen on the faces, the levels depend on which of several nearly tied arrangements is lowest. In 33 of our first 94 watered films with several forms, those within 0.1 eV of each other differed by over 0.5 eV in the vacuum's step, and by up to 1.9 eV, or 30% of an ionisation energy.", "In PBEsol, Quantum ESPRESSO's energies for each area differ from VASP's by 1.1% on average, in 82 of our bare films.", "On average over the 306 of our bare Hf0.5Zr0.5O2 films that had both, one-shot HSE06 differs from self-consistent HSE06 by 0.2% in the energy for each area, +0.05 eV (+0.6%) in the ionisation energy and +0.13 eV (+2.4%) in the gap."], "thickness_at_the_crystal's_density_nm": 1.46, "r²SCAN+rVV10_phase": "Of the 53 bonds that its middle has as cut, it has broken 0, and it has made 0 new. As vectors they lie 0.04 Å from the crystal's. The coordination there is 6.7. So it keeps its phase.", "energies": {"about": "The film's energy over that of its crystal under the same strain and the gases, for the area of its two faces, so it's their mean. The cell takes up 1 H2O, as free molecules at 0 K.", "surface_energy_J_per_m2": {"r²SCAN+rVV10": 1.308, "r²SCAN": 1.1, "PBEsol": 1.051, "LDA": 1.223, "one-shot HSE06": 1.036, "spread_as_percent_of_the_main_value": 21}, "the_compound's_usual_phase": "monoclinic (P2₁/c)", "the_film's_energy_over_that_phase's_crystal_and_the_gases_meV_per_cation": {"r²SCAN+rVV10": 437.5, "r²SCAN": 386.8, "PBEsol": 380.8, "LDA": 436.0, "one-shot HSE06": 384.4}, "its_own_crystal's_part_of_that_meV_per_cation": {"r²SCAN+rVV10": 55.6, "r²SCAN": 65.7, "PBEsol": 73.9, "LDA": 79.2, "one-shot HSE06": 82.1}, "energy_of_the_change_from_the_bare_film_eV": {"for": "each pair of charges", "r²SCAN+rVV10": -2.195, "r²SCAN": -2.026, "PBEsol": -1.857, "LDA": -2.124, "one-shot HSE06": -1.707, "methods_agree_on_the_sign": "yes"}}, "r²SCAN+rVV10_stress": {"about": "The film's stress beyond its crystal's, as the mean of its two faces. It's positive where a face would shrink, and x is along the cell's first axis.", "surface_stress_N_per_m": {"xx": 5.3, "yy": 2.79, "xy": 0.02}, "the_crystal's_own_GPa": {"xx": 5.01, "yy": 5.42, "xy": 0.53}}, "r²SCAN+rVV10_polarisation": {"the_crystal's_bound_charge_by_formal_charges": "0.78 e on each face of the cell (27 μC/cm²), positive on the bottom", "opposite_charge_of_the_moved_ions_e": 1, "cations'_mean_shift_against_the_anions_along_x_y_and_the_normal_A": {"in_the_crystal": [0.2, -0.118, -0.142], "in_the_film's_middle": [0.203, -0.13, -0.17]}, "about_that_shift": "The film's is the crystal's, plus the mean change in each middle cation's offset from the centre of the 8 anions that are its nearest in the unstrained crystal. ", "that_shift_in_the_middle_along_the_crystal's_as_percent_of_it": 108}, "levels_eV": {"the_top's_vacuum_over_the_bottom's": {"r²SCAN+rVV10": -0.69, "r²SCAN": -0.69, "PBEsol": -0.63, "LDA": -0.62}, "about_the_edges": "Against the vacuum beside each face. The film's own edges are its last filled and first empty levels, wherever in the film they lie. The crystal's edges are those of the bulk, placed by the mean potential at the middle layers' cations, so they leave out surface states and confinement.", "the_film's_own_edges": {"r²SCAN+rVV10": {"top": {"ionisation_energy": 5.86, "electron_affinity": 1.82}, "bottom": {"ionisation_energy": 6.55, "electron_affinity": 2.51}, "gap": 4.04}, "one-shot HSE06": {"top": {"ionisation_energy": 6.63, "electron_affinity": 1.34}, "bottom": {"ionisation_energy": 7.32, "electron_affinity": 2.03}, "gap": 5.29}}, "the_crystal's_edges": {"r²SCAN+rVV10": {"top": {"ionisation_energy": 6.3, "electron_affinity": 1.79}, "bottom": {"ionisation_energy": 6.99, "electron_affinity": 2.48}, "gap": 4.5}, "one-shot HSE06": {"top": {"ionisation_energy": 7.04, "electron_affinity": 1.31}, "bottom": {"ionisation_energy": 7.73, "electron_affinity": 2.0}, "gap": 5.74}}, "change_in_the_crystal's_ionisation_energy_from_the_bare_film_as_the_faces'_mean": {"r²SCAN+rVV10": -0.64, "one-shot HSE06": -0.63, "methods_agree_on_the_sign": "yes"}}, "r²SCAN+rVV10_structure": {"about": "Coordinations are Hoppe's effective ones, with their weighted bond lengths. An anion's charge is Bader's, with its hydrogens'. A face's anions are those down to 1.2 Å under its outer layer of cations.", "space_group_within_0.05_A": "P1", "its_cut_leaves_two_like_faces": false, "the_crystal": {"coordination": 6.7, "bond_A": 2.146, "bader_charge_e": 2.68, "anions": ["4 O on 3 cations at 2.12 Å, -1.33 e", "4 O on 4 cations at 2.20 Å, -1.35 e"]}, "layers_of_cations_from_the_top": {"coordination": [5.8, 6.7, 6.7, 6.6, 5.7], "bond_A": [2.127, 2.147, 2.148, 2.146, 2.138], "bader_charge_e": [2.65, 2.68, 2.68, 2.67, 2.65]}, "spacings_between_them_A": [2.9, 2.914, 2.904, 2.93], "their_changes_from_the_crystal's_percent": [-0.4, 0.1, -0.3, 0.6], "each_face's_anions_and_any_foreign_ones_inside": {"top": ["1 O on 2 cations at 2.01 Å, -1.28 e", "4 O on 3 cations at 2.17 Å, -1.34 e", "2 O on 4 cations at 2.20 Å, -1.33 e", "1 OH on 2 cations at 2.21 Å, -0.71 e"], "bottom": ["2 O on 2 cations at 2.06 Å, -1.30 e", "3 O on 3 cations at 2.18 Å, -1.32 e", "2 O on 4 cations at 2.21 Å, -1.35 e", "1 OH on 2 cations at 2.29 Å, -0.69 e"]}, "cell_A": [[7.249, 0.0, 0.0], [3.595, 6.451, 0.0], [0.0, 0.0, 29.7]], "fractional_positions": {"H": "0.2966 0.3074 0.7644; 0.3991 0.8378 0.2356", "O": "0.2541 0.2589 0.7386; 0.7489 0.9639 0.7255; 0.3166 0.8580 0.7178; 0.8105 0.3252 0.7162; 0.1526 0.6336 0.7018; 0.6828 0.6774 0.6778; 0.1448 0.1807 0.6651; 0.5194 0.2671 0.6639; 0.9419 0.9527 0.6377; 0.4131 0.6439 0.6269; 0.9953 0.5399 0.6235; 0.4900 0.9850 0.6202; 0.8111 0.3346 0.6016; 0.3418 0.3540 0.5789; 0.8056 0.8586 0.5685; 0.1894 0.9447 0.5654; 0.5960 0.6367 0.5390; 0.0649 0.3367 0.5292; 0.6561 0.2225 0.5263; 0.1478 0.6700 0.5219; 0.4685 0.0194 0.5043; 0.0023 0.0364 0.4814; 0.4628 0.5383 0.4701; 0.8384 0.6355 0.4667; 0.2533 0.3181 0.4408; 0.7194 0.0255 0.4321; 0.3201 0.9048 0.4289; 0.8084 0.3537 0.4237; 0.1226 0.7046 0.4100; 0.6624 0.7196 0.3808; 0.1200 0.2230 0.3716; 0.5004 0.3180 0.3678; 0.9023 0.0048 0.3450; 0.3483 0.7323 0.3399; 0.9872 0.5847 0.3291; 0.4587 0.0407 0.3263; 0.7653 0.4059 0.3036; 0.3290 0.3833 0.2788; 0.7807 0.9000 0.2742; 0.0906 0.0531 0.2718; 0.4522 0.7246 0.2567", "Hf": "0.9915 0.9957 0.7012; 0.9976 0.4646 0.6931; 0.6766 0.6714 0.6019; 0.6593 0.1612 0.5998; 0.3367 0.3504 0.5042; 0.3237 0.8397 0.5004; 0.9968 0.0318 0.4066; 0.9805 0.5275 0.4020; 0.6528 0.7271 0.3077; 0.6374 0.2035 0.3044", "Zr": "0.4858 0.0109 0.6937; 0.4816 0.5415 0.6916; 0.1547 0.2070 0.5950; 0.1406 0.7005 0.5923; 0.8112 0.8939 0.4973; 0.8005 0.3831 0.4947; 0.4681 0.5771 0.3995; 0.4593 0.0676 0.3974; 0.1326 0.2699 0.3038; 0.1234 0.7825 0.2951"}}, "run_times": ["a crystal's r²SCAN+rVV10 relaxation in VASP, with steps from PET-MAD, 2 runs (12 atoms): 255 to 281 s each on 16 vCPUs (AMD EPYC, Intel Xeon).", "a crystal's r²SCAN+rVV10 relaxation in VASP, with steps from PET-MAD (12 atoms): 639 s on 8 vCPUs (AMD EPYC).", "a search of the faces with the learned potential PET-MAD, 5 runs (60 to 63 atoms): 312 to 617 s each on 16 vCPUs (AMD EPYC, Intel Xeon).", "a film's r²SCAN+rVV10 relaxation in VASP, with steps from PET-MAD, 8 runs (60 to 63 atoms): 530 to 2,189 s each on 16 vCPUs (AMD EPYC, Intel Xeon).", "relaxations with the learned potential PET-MAD, 3 runs (60 to 63 atoms): 72 to 80 s each on 8 vCPUs (AMD EPYC).", "a film's single points in VASP, in r²SCAN+rVV10, r²SCAN, PBEsol and the LDA, with Bader's charges by critic2, 2 runs (60 to 63 atoms): 1,103 to 1,350 s each on 16 vCPUs (AMD EPYC, Intel Xeon).", "a film's one-shot HSE06 single point in VASP, after one in r²SCAN+rVV10, 2 runs (60 to 63 atoms): 1,528 to 1,858 s each on 16 vCPUs (AMD EPYC).", "a crystal's single points in VASP, in r²SCAN+rVV10, r²SCAN, PBEsol and the LDA, with Bader's charges by critic2, 2 runs (12 atoms): 236 to 248 s each on 8 vCPUs (AMD EPYC).", "a crystal's one-shot HSE06 single point in VASP, after one in r²SCAN+rVV10, 4 runs (12 atoms): 174 to 248 s each on 8 vCPUs (AMD EPYC).", "a crystal's single points in VASP, in r²SCAN+rVV10, r²SCAN, PBEsol and the LDA, with Bader's charges by critic2, 2 runs (12 atoms): 169 to 322 s each on 16 vCPUs (AMD EPYC).", "a molecule's r²SCAN+rVV10 relaxation in VASP, and its single points in the other functionals (3 atoms): 457 s on 16 vCPUs (AMD EPYC)."]}